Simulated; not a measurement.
{"formula": "TiMoRe", "space_group": "Cmcm", "property": "electric field gradients and quadrupole couplings", "method": {"name": "r²SCAN", "program": "dft", "known_error": "In our tests on 74 crystals, 83 quadrupole couplings of various elements lay typically 10% from the measured ones, and within 25% four times in five, though small ones can be far off."}, "notes": ["The gradients are for atoms at rest. Vzz is the tensor's principal value of largest size. A coupling is the size of eQVzz/h, for the isotope's tabulated quadrupole moment Q (Stone, IAEA, INDC(NDS)-0833, 2021). The gradients are calculated with harder PAW data than usual, which can change the gradients at elements other than Re by about a tenth.", "Spin–orbit coupling is left out, which can move the gradients at and beside Re. In our tests it moved some heavy elements' by next to nothing, and Bi's in Bi₂Se₃ by over half."], "caution": "Some of these results are doubtful; see the notes after them.", "values": {"sites": {"Ti": {"Vzz_1e21_V_per_m2": -1.38, "asymmetry": 0.55, "isotope": "49Ti", "quadrupole_coupling_size_MHz": 8.21, "highest_NQR_line_MHz": 1.7}, "Mo": {"Vzz_1e21_V_per_m2": -0.83, "asymmetry": 0.37, "isotope": "95Mo", "quadrupole_coupling_size_MHz": 0.442, "highest_NQR_line_MHz": 0.129}, "Re": {"Vzz_1e21_V_per_m2": 4.67, "asymmetry": 0.23, "Vzz_axis": "along c", "isotope": "187Re", "quadrupole_coupling_size_MHz": 219, "highest_NQR_line_MHz": 65.1}}}, "structure": {"cell": {"a": 3.117, "b": 13.436, "c": 4.372}, "sites": [["Ti", "4c", 0, 0.0798, 0.25], ["Mo", "4c", 0, 0.7546, 0.25], ["Re", "4c", 0, 0.414, 0.25]], "relaxed_in": "r²SCAN", "starting_structure": "a guess, made by putting other elements into another crystal's structure, and relaxing or resizing it with learned potentials"}, "ground_state": {"method": "r²SCAN", "program": "dft", "energy_above_hull_meV_per_atom": 0, "magnetic_order": "none"}, "notes_on_the_results": {"notes": ["At Re, a coarser mesh of k-points changes the gradient by 5%.", "By Löwdin's projections, Re's d orbitals hold 6.10 electrons, and dxy + dx²−y² − (dxz + dyz)/2 − dz² is −0.09, with z along the axis of Vzz. These counts move charge from anions to cations, so they compare only between sites with like neighbours, and to about 0.03 electron. A positive imbalance makes Vzz more positive, but uneven p orbitals, which aren't counted, often outweigh it.", "At Ti and Mo, a coarser mesh of k-points may change the gradient by up to a quarter, or by 0.04 × 10²¹ V/m² where it is small."]}, "run_times": {"this_property": ["r²SCAN single point with electric field gradients (6 atoms, 4,500 k-points, 800 eV cutoff): 53 s on 16 vCPUs (Intel Xeon).", "r²SCAN single point with electric field gradients (6 atoms, 2,000 k-points, 800 eV cutoff): 1.7 min on 4 vCPUs (Intel Xeon).", "r²SCAN single point (6 atoms, 972 k-points): 25 s on 4 vCPUs (Intel Xeon).", "Together these used 23 vCPU-minutes."]}}